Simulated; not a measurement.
{"film": "amorphous Ga–Zn oxide (Ga:Zn = 1:2)", "defect": "one added H", "series": "Added H atoms in amorphous Ga–Zn oxide (Ga:Zn = 1:2), from site to site", "method": "Plane-wave PAW DFT in our DFT code, at the one k-point (¼, ¼, ¼) and at the film's own fixed lattice. r²SCAN found the structures, with the middle of a smooth cutoff at 330 eV in the searches and then at 540 eV. HSE06, DD-PBE0 and HISS are single points at those structures, at 510 eV. DD-PBE0 has 1/ε∞ = 0.302 of exact exchange, by the film's calculated ε∞, and HISS is a double range-separated hybrid. An even number of electrons was relaxed without spin, and then tested for a lower magnetic state in r²SCAN, but in the hybrids only at saddles with a narrow gap. \"HSE06, relaxed\" is no single point, but has each structure converged again in HSE06. At each charge DFT relaxed starting structures about the site, and for a full shell that stayed there a learned potential proposed more. The lowest form at the site was taken, which needn't be the lowest in the cell. Where hops were searched, it then settled, step by step, into any lower minimum that it reaches with its electrons kept, either over less than 0.2 eV or, if that minimum is no hop away, by a way no higher than its lowest hop. Values are for the settled form unless they say otherwise. H was searched throughout one sphere, of radius 3.5 Å about an O, so its forms lie at different places. At +1 it's a hydroxyl. At −1 it was searched as H⁻ on metal, and separately as a hydroxyl beside two electrons that metals trap within 4.2 Å of the H, and a level takes the lower of those in each method unless it says otherwise. That second search mostly began by drawing two metals together as the O between them made way. It had no learned potential, hops or settling, so how fast its form arises is unknown, and charge 0 wasn't started from it. A formation energy has the Fermi level at the conduction edge, counts O from ½O₂ and H from ½H₂ at rest, and has Kumagai and Oba's correction for a charge's images. A level (q/q′) is the Fermi level at which those charges tie. Levels are counted from the same method's conduction edge in the perfect cell, with its atoms at rest, so a negative one is in the gap and a positive one in the band. That edge is at Γ, from a 2×2×2 mesh. Electrons that spread over more than a quarter of the atoms are the band's, and give no value. Atoms' shares and charges, lengths and harmonic wavenumbers are r²SCAN's. A free energy adds the ideal gas and three modes for each atom that comes or goes, and no other change in the film's vibrations or edges. To see whether the glass itself had relaxed, each full shell's form was undone, with any missing O put back in the best of up to 25 holes. A form one hop away wasn't, and may include such a gain. It's the end of one of the lowest few hops, and others may end lower. In, Ga and Zn count as bonded to O within 2.65, 2.35 and 2.5 Å, and to H within 2.45, 2.2 and 2.25. A bond to O is broken or made if it passes that by 0.15 Å on both sides. Coordinates are in Å from the O, the vacant site, the H or the middle of two H.", "film's_making": "The film is modelled by 7 cubic, periodic and stoichiometric cells of 156 atoms, with no surface and no hydrogen of their own. A learned potential cooled each from a melt, at 30 K/ps from 1,900 to 700 K, at no pressure. Most compositions were cooled more slowly, but those like this one then tend to crystallise. 1 more of this film's cells was dropped for beginning to crystallise. r²SCAN relaxed the cells to zero pressure, though a cube keeps a shear stress of about 1 GPa, and aged them: it put a vacancy (neutral, and +2) or a proton at each O, or a hydride beside each metal atom, relaxed, undid that and relaxed again, and kept any form that was over 0.04 eV lower with no O–O or metal–metal bond. A wider search can still find lower ones. A sputtered or ALD film isn't made so, and its structure may differ.", "known_errors": "At 34 sites r²SCAN's search was repeated with twice the effort and another seed. Of their 60 forms, 49 kept their energy within 0.05 eV. Seven came out lower, by up to 0.4 eV (about 30% of r²SCAN's gap), and four higher, by up to 0.75. Forms in five compositions were relaxed again in cells eight times as large, in r²SCAN at the lower cutoff and with no new search. Some bare vacancies then gave their electrons to the band, and fell by 0.4 to 1.5 eV (30% of r²SCAN's gap or more), so the small cell can hold forms that a film wouldn't. They were all three neutral ones whose filled level lay within 0.3 eV of the conduction edge, three of 13 from there to 0.7, and seven of nine at +1 within 0.6, but none of 13 deeper forms. With electrons kept at the defect, 39 levels moved by 0.05 eV (root mean square; 4% of that gap), and 81 formation energies by 0.06, but 20 others, in which more than five atoms move over 0.5 Å, by 0.18 (15%). At the same structures, 16 r²SCAN levels differed in VASP by 0.04 eV, and 40 formation energies by 0.07 (root mean squares; 3 and 5% of the gap). From each method's conduction edge, 29 levels lay on average 0.57 eV higher in r²SCAN than in the RPA with G₀W₀'s edge, and 0.40 higher in HSE06 (19 and 14% of G₀W₀'s gap). DD-PBE0's and HISS's differed from the RPA's by 2 and 5% of it (root mean squares), though their gaps are 17% wider. Those tests were made before the hydroxyl was searched at −1. With about twice the starts its energy stayed within 0.05 eV at 17 of 24 sites, fell at six, by up to 0.3 eV (about 25% of r²SCAN's gap), and rose at one, by 0.4. A site then also starts from the whole cell's other minima, which lowered about one in eight, by a median of 0.3 eV and up to 1.2. Others may be missed by as much. In cells eight times as large, 20 forms with two electrons trapped beside one H were relaxed again too. Five of the nine whose filled level lay over r²SCAN's conduction edge or within 0.3 eV of it gave them to the band, but none of 11 deeper ones. With their electrons kept, their levels moved by 0.05 eV (root mean square; 3% of r²SCAN's gap). With the hydroxyl, 13 r²SCAN levels differed in VASP by 0.02 eV (2% of the gap), and 11 lay on average 0.57 eV over the RPA's, HSE06's 0.36 over, DD-PBE0's 0.04 under and HISS's 0.06 over (19, 12, 1 and 2% of G₀W₀'s gap). The correction for images puts its whole charge at the H, which by a model of two point charges lowers its level by about 0.02 eV.", "lab_check": "We found no measured thermodynamic level or formation energy of this defect in an amorphous film, so those and their trends with composition are unchecked. r²SCAN and HSE06 make H a shallow donor in crystalline ZnO, In₂O₃ and β-Ga₂O₃, as H or muonium is observed to be, while DD-PBE0 and HISS put its (+1/−1) level 0.3 eV under β-Ga₂O₃'s conduction edge. In dense amorphous InGaZnO₄ each method makes the lowest H⁺ stabler than the lowest H⁻ up to the conduction edge, in all eight cells, and in HSE06 no neutral atom was stable at any of 58 sites, as measured carriers and muons imply. A hydroxyl beside two trapped electrons, which was searched after that check, is stabler than the cell's lowest H⁺ at the edge in one of them in DD-PBE0 and HISS, and in none in r²SCAN or HSE06. With no bar set, H⁻'s filled level there (at the 50 or so sites where it stood out from the valence band) was on average 27% shallower in HSE06 than a measured state that grows with H but may be OH's, and 3 to 6% deeper in HISS and DD-PBE0. Five of hydrogen's harmonic wavenumbers in crystalline ZnO and In₂O₃ were 5.3% from measured ones in r²SCAN (root mean square, with the stretches' anharmonicity taken out), which just misses our bar of 5%. HSE06's gap of amorphous InGaZnO₄ is 21% under measured ones, and DD-PBE0's and HISS's are 8 to 9% over.", "cell": {"atoms": "Ga24 Zn48 O84", "side_Å": 12.56, "film's_density_g/cm³": 5.14}, "site": "cell 4, site 152, an O that was chosen at random, apart from its cell's others", "cell's_gap_eV": {"r²SCAN": 1.69, "HSE06": 2.92, "DD-PBE0": 4.14, "HISS": 3.82, "HSE06, relaxed": 2.95}, "calculated_static_permittivity_in_the_correction": 10.6, "charges": [{"charge": "+1", "starting_structures": "53, of which 11 went to another place or bonding", "hydrogen_is": "a hydroxyl", "hydrogen": [{"nearest_O_Å": 0.984, "next_O_Å": 1.71, "between_those_O_Å": 2.69, "nearest_O's_metals": "Zn at 1.91 Å (4 O), Zn at 1.96 Å (4 O)", "Bader_charge_e": 0.6}], "from_the_chosen_site_Å": 3.4, "film's_change": {"furthest_move": "Zn by 1.28 Å", "move_over_0.5_Å": "1 Zn and 3 O", "bonds_broken": "3 Zn–O", "bonds_made": "3 Zn–O"}, "atoms_within_3.5_Å_xyz": "H 0.00 0.00 0.00; O 0.72 0.67 -0.07; O -1.22 -1.19 0.12; Zn 1.17 0.44 -1.92; Zn 0.79 1.50 1.70; Ga -1.31 -0.89 1.93; O 0.21 -0.14 2.72; Zn -0.33 -2.70 -0.45; Zn -2.95 -0.28 -0.34; O -2.67 0.37 1.62; O 1.16 -1.36 -2.86; O -0.09 1.61 -3.00; O 1.50 -3.07 -0.63", "H's_wavenumbers_cm⁻¹": [3314, 1264, 702], "formation_energy_eV": {"r²SCAN": -0.71, "HSE06": -0.54, "DD-PBE0": -0.11, "HISS": -0.41, "HSE06, relaxed": -0.53}, "of_which_the_images'_correction_in_r²SCAN_eV": 0.11, "to_add_for_a_free_energy_eV": {"for its H, against 0.05 bar of H₂": {"100 °C": 0.44}}}, {"charge": "0", "searched_without": "any start from the hydroxyl beside trapped electrons, which with one electron may be a form too, and the lowest", "starting_structures": "2, of which 1 gave electrons to the conduction band", "hydrogen_is": "a hydroxyl", "hydrogen": [{"nearest_O_Å": 0.977, "next_O_Å": 2.46, "between_those_O_Å": 3.38, "nearest_O's_metals": "Ga at 1.91 Å (4 O), Zn at 1.99 Å (4 O), Zn at 2.46 Å (5 O)", "Bader_charge_e": 0.57}], "trapped_electrons": {"of_the_highest_filled_level": "Ga with 3 O has 22% (and gains 0.45 e), Zn with 3 O has 11% (and gains 0.13 e)", "closest_of_those_metals": "Ga–Zn at 2.74 Å, against 3.29 in the perfect film"}, "from_the_chosen_site_Å": 3.54, "film's_change": {"furthest_move": "O by 0.89 Å", "move_over_0.5_Å": "1 O and 1 Zn", "bonds_broken": "1 Ga–O and 2 Zn–O", "bonds_made": "1 Zn–O"}, "trapped_electrons'_Kohn–Sham_level_eV": {"r²SCAN": -0.31, "HSE06": -0.94, "DD-PBE0": -2.01, "HISS": -1.5, "HSE06, relaxed": -0.87}, "formation_energy_eV": {"r²SCAN": 0.86, "HSE06": 1.0, "DD-PBE0": 1.03, "HISS": 1.11, "HSE06, relaxed": 0.98}}, {"charge": "−1", "searched_as": "H⁻ on metal", "starting_structures": "45, of which 7 went to another place or bonding and 1 gave electrons to the conduction band", "hydrogen_is": "H on metal", "hydrogen": [{"nearest_O_Å": 2.351, "its_metals": "Ga at 1.59 Å (3 O), Zn at 1.74 Å (3 O)", "Bader_charge_e": -0.41}], "from_the_chosen_site_Å": 2.73, "film's_change": {"furthest_move": "O by 1.15 Å", "move_over_0.5_Å": "3 O and 1 Zn", "bonds_broken": "1 Ga–O and 2 Zn–O", "bonds_made": "3 Zn–O"}, "atoms_within_3.5_Å_xyz": "H 0.00 0.00 0.00; Ga 1.43 0.54 -0.45; Zn -0.86 -0.95 -1.17; O -0.41 0.54 2.25; O -0.69 -2.42 -0.02; O 0.99 1.78 -1.71; O 2.24 1.23 1.10; Zn -1.80 1.57 1.52; O 2.53 -0.80 -1.16; O 0.13 -0.93 -2.87; O -2.41 0.03 -1.82; Ga 1.23 1.16 2.64; Zn -0.46 -2.88 1.76", "H's_wavenumbers_cm⁻¹": [1804, 1120, 571], "highest_filled_Kohn–Sham_level_with_over_8%_on_H,_where_near_or_over_the_valence_edge_eV": {"HSE06": -2.38, "DD-PBE0": -3.58, "HISS": -3.25, "HSE06, relaxed": -2.38}, "formation_energy_eV": {"r²SCAN": 0.63, "HSE06": 0.48, "DD-PBE0": -0.03, "HISS": 0.12, "HSE06, relaxed": 0.46}, "of_which_the_images'_correction_in_r²SCAN_eV": 0.11, "to_add_for_a_free_energy_eV": {"for its H, against 0.05 bar of H₂": {"100 °C": 0.33}}}, {"charge": "−1", "searched_as": "a hydroxyl beside two trapped electrons", "starting_structures": "88, of which 20 gave electrons to the conduction band, 13 went to another place or bonding and 1 trapped their charge elsewhere in the film", "hydrogen_is": "a hydroxyl", "hydrogen": [{"nearest_O_Å": 0.969, "next_O_Å": 2.35, "between_those_O_Å": 2.77, "nearest_O's_metals": "Zn at 1.94 Å (4 O), Zn at 2.05 Å (4 O), Zn at 2.25 Å (3 O)", "Bader_charge_e": 0.56}], "trapped_electrons": {"of_the_highest_filled_level": "Ga with 3 O has 19% (and gains 0.62 e), Zn with 3 O has 19% (and gains 0.41 e)", "closest_of_those_metals": "Ga–Zn at 2.37 Å, against 3.29 in the perfect film"}, "from_the_chosen_site_Å": 2.67, "film's_change": {"furthest_move": "O by 1.12 Å", "move_over_0.5_Å": "3 O and 2 Zn", "bonds_broken": "1 Ga–O and 2 Zn–O", "bonds_made": "3 Zn–O"}, "atoms_within_3.5_Å_xyz": "H 0.00 0.00 0.00; O -0.94 -0.13 0.18; Zn -0.93 -0.72 2.03; O 0.51 -1.44 -1.79; Zn -1.20 1.77 -1.00; Zn -1.27 -1.71 -1.08; Zn 1.22 0.28 -2.35; O 2.11 1.50 -1.04; Ga 0.81 2.78 -0.27; O -0.32 1.38 -2.79; Zn 3.27 0.44 0.14; O 0.63 -1.93 2.61; O 2.78 0.28 1.99", "H's_wavenumbers_cm⁻¹": [3676, 956, 645], "trapped_electrons'_Kohn–Sham_level_eV": {"r²SCAN": -0.17, "HSE06": -0.76, "DD-PBE0": -1.77, "HISS": -1.2, "HSE06, relaxed": -0.86}, "formation_energy_eV": {"r²SCAN": 0.73, "HSE06": 0.59, "DD-PBE0": 0.13, "HISS": 0.41, "HSE06, relaxed": 0.56}, "of_which_the_images'_correction_in_r²SCAN_eV": 0.07, "to_add_for_a_free_energy_eV": {"for its H, against 0.05 bar of H₂": {"100 °C": 0.44}}, "relaxed_at_+1,_in_r²SCAN_at_the_lower_cutoff": {"over_the_form_given_at_+1_eV": 0.38, "film's_furthest_atom_from_its_first_place_Å": 0.69}}], "level_(+1/−1)_from_the_conduction_edge_eV": {"r²SCAN": 0.67, "HSE06": 0.51, "DD-PBE0": 0.04, "HISS": 0.26, "HSE06, relaxed": 0.49}, "that_level_with_each_form_at_−1_eV": {"searched as H⁻ on metal": {"r²SCAN": 0.67, "HSE06": 0.51, "DD-PBE0": 0.04, "HISS": 0.26, "HSE06, relaxed": 0.49}, "searched as a hydroxyl beside two trapped electrons": {"r²SCAN": 0.72, "HSE06": 0.56, "DD-PBE0": 0.12, "HISS": 0.41, "HSE06, relaxed": 0.54}}, "stable_charge_at_the_conduction_edge,_before_any_hop": {"r²SCAN": "+1", "HSE06": "+1", "DD-PBE0": "+1", "HISS": "+1", "HSE06, relaxed": "+1"}, "those_methods_agree_on_it": true, "notes": ["At charge 0, in r²SCAN, the highest filled level lies over the conduction edge or within 0.6 eV of it, so in a larger cell the band may take its electrons.", "In the first form at −1, the film doesn't go back once the defect is undone, but in r²SCAN stays 0.51 eV over where it began.", "In the second form at −1, in r²SCAN, the highest filled level lies over the conduction edge or within 0.3 eV of it, so in a larger cell the band may take its electrons.", "In the second form at −1, the film doesn't go back once the defect is undone, but in r²SCAN stays 0.05 eV over where it began."], "note_on_the_runs": "A run of rough relaxations has up to four, with the time of all and the steps of the longest.", "run_times": ["rough r²SCAN relaxations of a search, in our DFT code, 55 runs (156 to 157 atoms): 64 to 2,083 s each on 4 vCPUs (AMD EPYC, Intel Xeon).", "relaxations with a learned potential, and not DFT, 2 runs (157 atoms): 5 s each on one shared H100.", "r²SCAN relaxation and single point, in our DFT code, 7 runs (156 to 157 atoms): 149 to 1,049 s each on 8 vCPUs (AMD EPYC, Intel Xeon).", "single points in HSE06, DD-PBE0, HISS, with the search for lower states, in our DFT code, 5 runs (156 to 157 atoms): 38 to 156 s each on one H100.", "HSE06 relaxation and single point, in our DFT code, 5 runs (156 to 157 atoms): 20 to 67 s each on one H100.", "r²SCAN force constants by finite differences, in our DFT code, 3 runs (157 atoms): 373 to 936 s each on 8 vCPUs (Intel Xeon).", "the molecule H₂ in each method, in our DFT code (2 atoms): 42 s on one H200.", "single points in r²SCAN, HSE06, DD-PBE0, HISS, with the search for lower states, in our DFT code (156 atoms): 116 s on one H100.", "single points in HSE06, with the search for lower states, in our DFT code (156 atoms): 33 s on one H100."]}